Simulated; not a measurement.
{"formula": "TlAlO2", "space_group": "R32", "property": "Bader charges", "method": {"name": "r²SCAN, with Bader's analysis of the density", "program": "our DFT code", "known_error": "In our tests on over 100 crystals, our DFT code's and VASP's mean charges of an element differed by 0.01 e in the median, and by about 0.3 e at most, in perchlorates, where our DFT code's match a calculation with all the electrons."}, "notes": ["A Bader charge is not an oxidation state: in a salt it's usually smaller, and in an alloy it also counts how the atoms share the space.", "Our own script averages the atoms' charges, and gives any maximum of the density on a bond between two like atoms of a non-metal or metalloid to those atoms.", "The values leave out spin–orbit coupling.", "The remaining notes are on the crystal's structure and ground state.", "The gap in r²SCAN is typically 20 to 30% too narrow, by our tests.", "With spin–orbit coupling a gap in r²SCAN is usually too narrow, so it needn't be nearer the real one than the gap without."], "structure": {"cell": {"a": 5.416, "c": 14.033}, "sites": [["Tl", "6c", 0, 0, 0.3765], ["Al", "6c", 0, 0, 0.1252], ["O", "3a", 0, 0, 0], ["O", "9e", 0.6084, 0, 0.5]], "relaxed_in": "r²SCAN", "starting_structure": "a calculated one from the Alexandria database"}, "values": {"mean_charges_e": {"Tl": 0.71, "Al": 2.57, "O": -1.64}, "mean_basin_volumes_Å3": {"Tl": 24.6, "Al": 3.5, "O": 15.7}}, "ground_state": {"method": "r²SCAN", "program": "our DFT code", "energy_above_hull_meV_per_atom": 0, "magnetic_order": "none"}, "run_times": {"this_property": ["Our DFT code, r²SCAN single point with Bader charges (8 atoms, 7×7×7 k-mesh): 14 s on 4 vCPUs (Intel Xeon)."]}}